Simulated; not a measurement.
{"formula": "Pt3O4", "space_group": "Pm-3n", "property": "Bader charges", "method": {"name": "r²SCAN, with Bader's analysis of the density", "program": "our DFT code", "known_error": "In our tests on over 100 crystals, our DFT code's and VASP's mean charges of an element differed by 0.01 e in the median, and by about 0.3 e at most, in perchlorates, where our DFT code's match a calculation with all the electrons."}, "notes": ["A Bader charge is not an oxidation state: in a salt it's usually smaller, and in an alloy it also counts how the atoms share the space.", "Our own script averages the atoms' charges, and gives any maximum of the density on a bond between two like atoms of a non-metal or metalloid to those atoms.", "Electrons between the atoms, as in an electride, count as an atom's unless the density has a maximum there.", "The values leave out spin–orbit coupling."], "values": {"mean_charges_e": {"Pt": 1.18, "O": -0.89}, "mean_basin_volumes_Å3": {"Pt": 14.8, "O": 10.8}}, "structure": {"cell": {"a": 5.594}, "sites": [["Pt", "6c", 0.25, 0, 0.5], ["O", "8e", 0.25, 0.25, 0.25]], "relaxed_in": "r²SCAN", "starting_structure": "a measured one from the Crystallography Open Database"}, "ground_state": {"method": "r²SCAN", "program": "our DFT code", "energy_above_hull_meV_per_atom": 0, "magnetic_order": "none"}, "run_times": {"this_property": ["Our DFT code, r²SCAN single point with Bader charges (14 atoms, 500 k-points): 18 s on 4 vCPUs (Intel Xeon)."]}}